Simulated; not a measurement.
{"formula": "LaYAl4", "space_group": "F-43m", "property": "plasma frequency and Fermi velocity", "method": {"name": "r²SCAN", "program": "The DFT code and BoltzTraP2 26.3.1", "known_error": "In our tests on 28 metals, its plasma frequencies missed the measured ones by 13% in the median and were mostly too high, most of all in the magnets Fe and FeSn, at 1.7 and 2.6 times the measured."}, "notes": ["BoltzTraP2 interpolated the bands from 145 irreducible k-points. The sums over the Fermi surface are at 300 K, without spin–orbit coupling. The plasma frequency is Drude's, unscreened. All electrons are taken to have one mean free path λ, which isn't calculated. Correlations that make electrons heavier are left out."], "values": {"plasma_frequency_eV": 3.54, "rms_fermi_velocity_1e5_m_per_s": 3.34, "resistivity_times_mean_free_path_1e-16_ohm_m2": 15.8}, "structure": {"cell": {"a": 8.004}, "sites": [["La", "4a", 0, 0, 0], ["Y", "4c", 0.25, 0.25, 0.25], ["Al", "16e", 0.625, 0.625, 0.625]], "relaxed_in": "r²SCAN", "starting_structure": "a calculated one from the Materials Project"}, "ground_state": {"method": "r²SCAN", "program": "dft", "energy_above_hull_meV_per_atom": 28, "magnetic_order": "none"}, "notes_on_the_results": {"notes": ["On their own k-mesh, these sums have 0.92 states per eV and atom at the Fermi level."]}, "run_times": {"this_property": ["r²SCAN single point with band energies, 3 runs (6 atoms, 7×7×7 k-mesh): from 7 s (bands at 29 k-points) to 12 s (bands at 72 k-points) on 4 vCPUs (AMD EPYC), summing to 30 s.", "r²SCAN single point with band energies, 2 runs (6 atoms, 7×7×7 k-mesh, bands at 320 k-points): 7 s each on 16 vCPUs (AMD EPYC).", "BoltzTraP2, band interpolation and Boltzmann transport, 3 runs (6 atoms): from 6 s (4 bands, 29 irreducible k-points) to 6 s (5 bands, 145 irreducible k-points) on 4 vCPUs (Intel Xeon), summing to 18 s.", "Together these used 6.9 vCPU-minutes."]}}